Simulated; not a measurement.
{"formula": "PbSe", "space_group": "Cmcm", "property": "phonon spectrum", "method": {"name": "harmonic phonons by finite displacements in r²SCAN+rVV10", "program": "Our DFT code for the forces and phonopy 4.13 for the interpolation, with our own scripts for the force constants and sums", "known_error": "In our tests of r²SCAN, 11 of 136 crystals with a measured structure had an imaginary mode, and in 7 crystals whose lowest mode was at 20i to 73i cm⁻¹, VASP's lay within 9 cm⁻¹ of it."}, "notes": ["The force constants are from frozen waves at 12 distinct wavevectors, on a superlattice that is at least 12 Å across.", "The LO–TO splitting is from Born charges and ε∞ found by perturbation theory in our DFT code with r²SCAN.", "The optical frequencies at Γ are without the shift of the longitudinal modes.", "The zone's boundary is listed only where a wave doubles the cell.", "The dispersion's lines are in the reciprocal axes of the conventional cell, and run from Γ up to the wave that doubles the primitive cell. A point with * is interpolated, which is least sure for the lowest branches, and can make a real mode imaginary. At ζ = 0 the longitudinal modes have their shift for that direction.", "A negative frequency is an imaginary one.", "Wavevectors q are in the reciprocal axes of the conventional cell. After ≡ comes the shortest equivalent one.", "The vibrations are calculated without spin–orbit coupling, which can shift them with such heavy atoms.", "The remaining notes are on the crystal's structure and ground state.", "A real form can lie above another if it is made at high pressure or temperature. DFT can also misrank two forms, as r²SCAN puts rutile above anatase, and hcp Co above bcc.", "Without spin–orbit coupling, the gap in r²SCAN+rVV10 of a compound of Pb, Bi or Po can be far wider than the real one, as it is in PbTe and Bi₂Te₃.", "With spin–orbit coupling a gap in r²SCAN+rVV10 is usually too narrow, so it needn't be nearer the real one than the gap without."], "caution": "Some of these results are doubtful; see the notes after them.", "values": {"has_imaginary_modes": true, "most_imaginary_frequency_cm-1": -11, "most_imaginary_at": "q = (1, 0, 0) ≡ (0, 1, 0)", "highest_frequency_cm-1": 172, "optical_frequencies_at_gamma_cm-1": [19, 28, 39, 43, 58, 94, 98, 132, 144], "highest_longitudinal_frequency_at_gamma_cm-1": 170, "frequencies_at_zone_boundary_cm-1": {"q = (1, 0, 0) ≡ (0, 1, 0)": [-11, 24, 29, 29, 38, 46, 53, 61, 89, 93, 145, 172], "q = (1/2, 1/2, 1/2)": [33, 33, 42, 42, 48, 48, 64, 64, 103, 103, 146, 146], "q = (1/2, 1/2, 0)": [39, 45, 49, 55, 82, 90, 124, 127, 130, 135, 154, 155], "q = (1, 0, 1/2) ≡ (0, 1, 1/2)": [39, 39, 46, 46, 87, 87, 122, 122, 131, 131, 161, 161], "q = (0, 0, 1/2)": [46, 46, 47, 47, 87, 87, 123, 123, 130, 130, 148, 148]}, "dispersion_cm-1": {"(ζ, 0, 0)": {"ζ = 0": [0, 0, 0, 19, 28, 39, 58, 94, 98, 132, 144, 152], "ζ = 1/6*": [-11, 19, 43, 45, 48, 52, 61, 103, 108, 135, 142, 150], "ζ = 1/4*": [-9, 28, 49, 57, 62, 67, 76, 113, 117, 138, 139, 151], "ζ = 1/2": [33, 49, 53, 55, 83, 87, 125, 126, 129, 136, 147, 160], "ζ = 3/4*": [35, 41, 42, 44, 65, 68, 83, 109, 113, 118, 144, 168], "ζ = 1": [-11, 24, 29, 29, 38, 46, 53, 61, 89, 93, 145, 172]}, "(0, ζ, 0)": {"ζ = 0": [0, 0, 0, 19, 28, 39, 43, 58, 94, 98, 144, 170], "ζ = 1/4*": [-2, 8, 18, 22, 28, 38, 44, 59, 93, 97, 144, 171], "ζ = 1/2": [-6, 16, 27, 29, 33, 38, 48, 60, 92, 95, 145, 171], "ζ = 3/4*": [-9, 22, 29, 29, 38, 43, 51, 61, 90, 94, 145, 172], "ζ = 1": [-11, 24, 29, 29, 38, 46, 53, 61, 89, 93, 145, 172]}, "(0, 0, ζ)": {"ζ = 0": [0, 0, 0, 28, 39, 43, 58, 94, 98, 132, 144, 151], "ζ = 1/8*": [17, 21, 30, 32, 49, 57, 57, 101, 103, 133, 142, 151], "ζ = 1/4*": [32, 34, 40, 48, 63, 68, 85, 115, 116, 137, 138, 151], "ζ = 3/8*": [41, 43, 46, 48, 80, 82, 110, 125, 125, 134, 144, 150], "ζ = 1/2": [46, 46, 47, 47, 87, 87, 123, 123, 130, 130, 148, 148]}}, "density_of_states": {"bin_width_cm-1": 10, "percent_of_modes": [0, 1, 4, 12, 16, 6, 7, 7, 4, 4, 6, 6, 9, 3, 9, 5, 2, 0], "percent_imaginary": 0.1}, "mean_frequency_cm-1": null, "zero_point_energy_meV_per_atom": null, "vibrational_entropy_J_per_K_mol_atoms": null, "isochoric_heat_capacity_J_per_K_mol_atoms": null}, "measured": ["Measured on PbSe (NaCl type, Fm-3m): zone-centre LO phonon 133 cm⁻¹ (300 K).", "Measured on PbSe (phase not stated): zone-centre LO phonon 16.5 meV (4.2 K, tunnel diode conductance)."], "structure": {"cell": {"a": 4.276, "b": 11.998, "c": 4.431}, "sites": [["Pb", "4c", 0, 0.1284, 0.25], ["Se", "4c", 0, 0.3624, 0.25]], "relaxed_in": "r²SCAN+rVV10", "starting_structure": "a calculated one from the Materials Project"}, "ground_state": {"method": "r²SCAN+rVV10", "program": "our DFT code", "energy_above_hull_meV_per_atom": 35, "magnetic_order": "none"}, "notes_on_the_results": {"notes": ["There are imaginary modes at 2 of the 12 wavevectors that were calculated. The lowest calculated mode is 11i cm⁻¹ at the zone-boundary point q = (1, 0, 0) ≡ (0, 1, 0). It has 93% of its kinetic energy on Pb, and moves the atoms mostly along a. Pb moves furthest. So the crystal would probably distort at 0 K, unless zero-point motion prevents it. Heat can make such a structure stable, which harmonic phonons can't show.", "The sums over the modes don't count as values, since they need every mode to be real. With every imaginary mode taken as a real one of the same size, the sums over the zone give a mean frequency of 85 cm⁻¹, a zero-point energy of 15.8 meV per atom, and at 298 K an entropy of 51.2 and a heat capacity of 24.5 J/(K·mol of atoms).", "The remaining notes are on the crystal's structure and ground state.", "The crystal lies 35 meV per atom above another structure of this formula, a measured one (COD 9011360) in space group Fm-3m."]}, "run_times": {"this_property": ["Our DFT code, r²SCAN+rVV10 single point, 7 runs (4 atoms, 288 k-points): 10 to 17 s each on 4 vCPUs (AMD EPYC), summing to 1.8 min.", "Our DFT code, r²SCAN+rVV10 single point, 36 runs: from 8 s (8 atoms, 144 k-points) to 27 s (16 atoms, 72 k-points) on 16 vCPUs, summing to 11 min.", "Our DFT code, r²SCAN DFPT permittivity and Born charges with their ground state (4 atoms, 200 k-points, 1,890-point k-mesh for the density and further k-points of its own for the field's response): 3.9 min on 4 vCPUs (AMD EPYC).", "phonopy, phonon spectrum and thermal properties from given force constants (4 atoms): 1 s on 4 vCPUs (AMD EPYC).", "phonopy, phonon density of states from given force constants (4 atoms): 2 s on 4 vCPUs (AMD EPYC).", "phonopy, phonon dispersion from given force constants (4 atoms): 1 s on 4 vCPUs (AMD EPYC).", "Together these used 3.4 vCPU-hours."]}}